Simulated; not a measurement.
{"formula": "Ca2Ni2Si", "space_group": "Fdd2", "property": "electric field gradients and quadrupole couplings", "method": {"name": "r²SCAN", "program": "our DFT code", "known_error": "In our tests on 74 crystals, 83 quadrupole couplings of various elements lay typically 10% from the measured ones, and within 25% four times in five, though small ones can be far off."}, "notes": ["The gradients are for atoms at rest. Vzz is the tensor's principal value of largest size. A coupling is the size of eQVzz/h, for the isotope's tabulated quadrupole moment Q (Stone, IAEA, INDC(NDS)-0833, 2021).", "The gradient at Ni is less sure than the known error says. In our repeats of gradients over 0.3 × 10²¹ V/m² that passed our other checks, our DFT code's and VASP's sizes differed by over a quarter at 17 of 48 sites of Ni and 12 of 44 of Ir, against 4% of all others."], "caution": "Some of these results are doubtful; see the notes after them.", "values": {"sites": {"Ca": {"Vzz_1e21_V_per_m2": 3.41, "asymmetry": 0.96, "Vzz_axis": "at 60° to its shortest bond (to Ni)", "isotope": "43Ca", "quadrupole_coupling_size_MHz": 3.36, "highest_NQR_line_MHz": 0.65}, "Ni": {"Vzz_1e21_V_per_m2": 3.59, "asymmetry": 0.79, "isotope": "61Ni", "quadrupole_coupling_size_MHz": 14.0, "highest_NQR_line_MHz": 7.73}, "Si": {"Vzz_1e21_V_per_m2": -2.34, "asymmetry": 0.98}}}, "structure": {"cell": {"a": 9.281, "b": 14.508, "c": 5.521}, "sites": [["Ca", "16b", 0.0827, 0.202, 0], ["Ni", "16b", 0.0944, 0.1278, 0.4909], ["Si", "8a", 0, 0, 0.2862]], "relaxed_in": "r²SCAN", "starting_structure": "a calculated one, made by putting other elements into a structure from the Materials Project or the Crystallography Open Database and relaxing it with the learned potential PET-OMat"}, "ground_state": {"method": "r²SCAN", "program": "our DFT code", "energy_above_hull_meV_per_atom": 12, "magnetic_order": "none"}, "notes_on_the_results": {"notes": ["At Ni and Si, a coarser mesh of k-points may change the gradient by up to a quarter, or by 0.04 × 10²¹ V/m² where it is small.", "Where the asymmetry is near 1, Vzz's sign and axis say little."]}, "run_times": {"this_property": ["Our DFT code, r²SCAN single point with electric field gradients, 2 runs (10 atoms): 25 s (980 k-points) and 39 s (2,304 k-points) on 16 vCPUs (AMD EPYC)."]}}